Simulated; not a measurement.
{"formula": "RbLiLu2O4", "space_group": "Cmcm", "property": "spin–orbit splittings at the band edges", "method": {"name": "r²SCAN with spin–orbit coupling", "program": "dft", "known_error": "In our tests on 11 semiconductors with no atom heavier than tellurium, r²SCAN's split-off energies were typically 5% under the measured ones (in Carrier and Wei, arXiv:cond-mat/0403409), while its gaps are usually too narrow, and its spin splittings have had only one test against measurement (Sakano et al., arXiv:1205.3005)."}, "notes": ["The bands, and so the gap, were made self-consistent with spin–orbit coupling, with no atom moved.", "The crystal has an inversion, which with time reversal keeps every level twofold, so no band's spins are split.", "r²SCAN puts lutetium's filled 4f level too high, so it may form the valence top here or mix into it, where a real crystal's doesn't.", "Coordinates of k are in the reciprocal axes of the conventional cell.", "The remaining notes are on the crystal's structure and ground state.", "The gap in r²SCAN is typically 20 to 30% too narrow, by our tests."], "values": {"r²SCAN_gap_without_the_coupling_eV": 4.05, "r²SCAN_gap_with_the_coupling_eV": 3.93, "valence_top_at": "Γ", "conduction_bottom_at": "zone-boundary point k = (0, 1, 0)", "valence_spin_splitting_meV": 0, "valence_spin_splitting_coefficient_α_eV_Å": 0, "conduction_spin_splitting_meV": 0, "conduction_spin_splitting_coefficient_α_eV_Å": 0}, "structure": {"cell": {"a": 3.377, "b": 11.397, "c": 11.439}, "sites": [["Rb", "4c", 0, 0.0995, 0.25], ["Li", "4c", 0, 0.8179, 0.25], ["Lu", "8f", 0, 0.3652, 0.0587], ["O", "4a", 0, 0, 0], ["O", "4c", 0, 0.3981, 0.25], ["O", "8f", 0, 0.251, 0.5987]], "relaxed_in": "r²SCAN", "starting_structure": "a guess, made by putting other elements into another crystal's structure, and relaxing or resizing it with learned potentials"}, "ground_state": {"method": "r²SCAN", "program": "dft", "energy_above_hull_meV_per_atom": 0, "magnetic_order": "none"}, "notes_on_the_results": {"notes": ["Without the coupling, neither edge is a threefold level that lies clear of the other bands, so no split-off energy is given."]}, "run_times": {"this_property": ["r²SCAN+SOC single point with band energies (16 atoms, 48 k-points, with a search for the band edges over many further k-points): 18 s on 16 vCPUs (Intel Xeon)."]}}